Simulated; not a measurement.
{"formula": "CuSn4", "space_group": "P4/mmm", "property": "electric field gradients and quadrupole couplings", "method": {"name": "r²SCAN", "program": "dft", "known_error": "In our tests on 74 crystals, 83 quadrupole couplings of various elements lay typically 10% from the measured ones, and within 25% four times in five, though small ones can be far off."}, "notes": ["Spin–orbit coupling is left out, which can move the gradients at and beside Sn. In our tests it moved some heavy elements' by next to nothing, and Bi's in Bi₂Se₃ by over half.", "The remaining notes are on the crystal's structure and ground state.", "r²SCAN puts grey tin, the reference for Sn, about 0.1 eV per atom too far below white tin, the metal (against the real difference in Mehl et al., arXiv:2010.07168). So a metal's formation energy can be about 0.1 eV too high for each Sn atom, as our fit to measured intermetallics also finds, with a wide scatter. That changes its energy above the hull only where elemental Sn is a competing phase."], "caution": "Some of these results are doubtful; see the notes after them.", "values": {"sites": null}, "structure": {"cell": {"a": 4.418, "c": 6.374}, "sites": [["Cu", "1a", 0, 0, 0], ["Sn", "4i", 0, 0.5, 0.2618]], "relaxed_in": "r²SCAN", "starting_structure": "a calculated one from the Alexandria database"}, "ground_state": {"method": "r²SCAN", "program": "dft", "energy_above_hull_meV_per_atom": 129, "magnetic_order": "none"}, "notes_on_the_results": {"notes": ["The gradients are for atoms at rest. Vzz is the tensor's principal value of largest size, in 10²¹ V/m², and η its asymmetry. C_Q is the size of eQVzz/h, for ⁶³Cu, which has spin 3/2 and Q = −220 mb (Stone, IAEA, INDC(NDS)-0833, 2021). None is given as a value, since a gradient at Cu didn't settle.", "The gradient at Cu didn't settle, since its Vzz of about −0.29 changes by 0.08 on a coarser mesh of k-points.", "Vzz at other sites: Sn −2.80 (with η = 0.97, so of unsure sign).", "At another element's site that isn't called unsure, a coarser mesh of k-points may change the gradient by up to a quarter, or by 0.04 × 10²¹ V/m² where it is small.", "The remaining notes are on the crystal's structure and ground state.", "The crystal's relaxation began in space group P4/nbm with 10 atoms in the primitive cell, and ended within 0.03 Å of the higher symmetry of space group P4/mmm."]}, "run_times": {"this_property": ["r²SCAN single point with electric field gradients, 2 runs (5 atoms): 28 s (1,400 k-points) and 78 s (3,042 k-points) on 4 vCPUs (Intel Xeon)."]}}